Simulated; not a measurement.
{"formula": "Ag2PdO2", "space_group": "Immm", "property": "lattice thermal conductivity", "of": {"temperature_K": 600}, "method": {"name": "the phonons' Boltzmann equation with three-phonon, four-phonon and isotope scattering, and wave-like tunnelling between branches, on forces from r²SCAN", "program": "The DFT code, phono3py 4.13 and FourPhonon 1.3, with our own scripts for the force constants", "known_error": "In our tests near 300 K, some in PBEsol, crystals that were too anharmonic for this method or had imaginary modes came out at 0.3 to 4 times the measured value."}, "notes": ["Wavevectors q are in the reciprocal axes of the conventional cell.", "The remaining notes are on the crystal's structure and ground state.", "r²SCAN puts Cu's and Ag's filled d levels too high, so such a compound's gap is typically 0.8 to 1.5 eV too narrow, and can close."], "caution": "Some of these results are doubtful; see the notes after them.", "structure": {"cell": {"a": 3.01, "b": 4.554, "c": 9.938}, "sites": [["Ag", "4i", 0, 0, 0.3576], ["Pd", "2a", 0, 0, 0], ["O", "4j", 0.5, 0, 0.1392]], "relaxed_in": "r²SCAN", "starting_structure": "a measured one from the Crystallography Open Database"}, "values": {"conductivity_W_per_m_K": null}, "ground_state": {"method": "r²SCAN", "program": "dft", "energy_above_hull_meV_per_atom": 33, "magnetic_order": "none"}, "notes_on_the_results": {"notes": ["The conductivity isn't settled, since in displacements as large as thermal motion's at 600 K the cubic forces are 30.9% of the harmonic ones, and we trust force constants of the lattice at rest only up to 30%. The fitted force constants give no imaginary phonon.", "Its phonons' widths are on average 15.7% of their frequencies, counting none as over 100%, where we trust this perturbation theory only up to 8%. Without four-phonon scattering, whose calculated rates are unsure once they are so high, the mean width would be 8.1%. The solution itself came to 2.11 W/(m K), as a mean over directions. That and the figures below may be far off, and count as no values. In our tests, crystals that were too anharmonic mostly came out at 0.4 to 0.9 times their measured conductivities, but CuI at 4 times. The force constants were fitted to the forces in 138 randomly displaced supercells, without the long-range forces of Born charges, for which the crystal's gap in r²SCAN is too narrow.", "By direction, the solution came to 4.05 W/(m K) along a, 1.78 along b and 0.51 along c.", "The heat capacity is 2.93 MJ/(m³ K). In displacements as large as classical thermal motion's, the cubic forces are 31% of the harmonic ones. The strongest bonds set that figure, which says little of a loosely held atom. Over all the modes, most of which carry little heat, the phonons' widths are on average 15.7% of their frequencies, and would be 8.1% without four-phonon scattering. Four-phonon collisions make 37% of the scattering of those that carry the heat.", "Half of the heat is carried by phonons below 122 cm⁻¹, and nine tenths below 284, in a spectrum that reaches 521. Half is carried by free paths of over 2.6 nm, in modes that hold 6.0% of the heat capacity. Half is carried by phonons that are faster than 3.1 km/s, and half by those that live longer than 0.75 ps. These medians follow whichever modes still carry the heat, so more scattering can raise them. Those figures are of the mean over directions. In the worst one, half of the heat is carried by modes that hold 0.66% of the heat capacity, and the carriers' velocities have a median component that way of 1.1 km/s, and their lifetimes a median of 1.0 ps. In the best, those are 3.2%, 3.6 km/s and 0.81 ps.", "By frequency, in steps of 50 cm⁻¹ from zero, the shares of the heat are 20, 23, 21, 11, 12, 4, 3, 2 and 2%, with 3% above 450. By branch, counted from the lowest at each wavevector, the first 6 carry 9, 8, 5, 9, 10 and 8%, and the other 9 together 50%.", "These are the 8 modes with the largest shares of the heat on this mesh of 2,470 wavevectors, each with its number of equivalent wavevectors, its frequency, speed and lifetime, and their joint share: branch 8 at q = (4/19, 1/13, 2/5), ×8, 148 cm⁻¹, 5.1 km/s, 1.2 ps, 0.4%; branch 3 at q = (0, 0, 1/5), ×2, 25 cm⁻¹, 3.6 km/s, 4.2 ps, 0.3%; branch 8 at q = (4/19, 2/13, 2/5), ×8, 148 cm⁻¹, 4.8 km/s, 1.1 ps, 0.3%; branch 9 at q = (5/19, 1/13, 1/5), ×8, 180 cm⁻¹, 5.2 km/s, 0.94 ps, 0.3%; branch 2 at q = (0, 1/13, 0), ×2, 6 cm⁻¹, 1.1 km/s, 59 ps, 0.3%; branch 1 at q = (1/19, 0, 0), ×2, 7 cm⁻¹, 1.1 km/s, 48 ps, 0.3%; branch 5 at q = (1/19, 1/13, 1/5), ×8, 52 cm⁻¹, 4.3 km/s, 1.4 ps, 0.3%; branch 2 at q = (0, 0, 1/5), ×2, 8 cm⁻¹, 1.1 km/s, 39 ps, 0.3%. The modes nearest Γ also stand for the longer waves that the mesh misses, so their shares, and those of the lowest frequencies, depend on the mesh. The four-phonon rates are sampled at random, so the lifetime and share of a mode that is scattered mostly that way can be far off.", "It would be 77% higher without four-phonon scattering, the same with one isotope of each element, and 6% lower by relaxation times, which treat every collision as resisting the flow. The rise without four-phonon scattering is more than those collisions' share suggests, partly since it rests on modes with little other scattering, which are sampled coarsely. Tunnelling between modes gives 15% of it, or 0.32 W/(m K), which is left out of the shares of the heat above. In grains of 100 nm, whose walls scatter every phonon, it is 2.05 W/(m K), or 97% as much. Of the heat in those grains, tunnelling aside, half is carried below 124 cm⁻¹ and nine tenths below 292, and the lowest three branches carry 21%. With the bulk crystal's tunnelling, the conductivity within such a grain is 3.93 W/(m K) along a, 1.74 along b and 0.49 along c. Tunnelling isn't calculated again for the mean values without four-phonon scattering, with one isotope of each element and in grains, but is held at 0.32 W/(m K).", "By the fitted force constants, the lowest optical mode at Γ is 36 cm⁻¹, moving the atoms mostly along a, with 47% of its kinetic energy on Pd, 39% on Ag and 14% on O; and the lowest mode of the waves that double the cell, at the zone-boundary point q = (0, 0, 1), is 13 cm⁻¹, moving the atoms mostly along a, with 100% of its kinetic energy on Ag. Under 40 cm⁻¹ the fit can be off by tens of cm⁻¹, and can hide a weak instability.", "At 600 K its phonons are strongly damped. Heat then also shifts their frequencies, which is left out, and can change the value by a third or more.", "A separate calculation of its harmonic spectrum, by frozen waves, found no imaginary mode at its own wavevectors."]}, "run_times": {"this_property": ["Drawing of randomly displaced supercells: 1 s on 4 vCPUs (AMD EPYC).", "r²SCAN single point, 142 runs: from 9 s (20 atoms, 60 k-points) to 39 s (30 atoms, 96 k-points) on 16 vCPUs (AMD EPYC), summing to 43 min.", "phono3py and FourPhonon, phonon Boltzmann transport with three-phonon scattering and randomly sampled four-phonon processes, after a fit of force constants to given forces (5 atoms, 2,470 three-phonon q-points): 5.7 min on 16 vCPUs (AMD EPYC).", "Together these used 13 vCPU-hours."]}}